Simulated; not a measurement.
{"formula": "Ba3Ga3Si", "space_group": "Imm2", "property": "electric field gradients and quadrupole couplings", "method": {"name": "r²SCAN", "program": "dft", "known_error": "In our tests on 74 crystals, none a known magnet or with a U, 83 quadrupole couplings lay typically 10% from the measured ones, but small ones can be far off, and in four salts with nearly degenerate d orbitals Fe's Mössbauer splittings were mostly 1.6 to 3 times too large."}, "notes": ["The gradients are for atoms at rest. Vzz is the tensor's principal value of largest size. A coupling is the size of eQVzz/h, for the isotope's tabulated quadrupole moment Q (Stone, IAEA, INDC(NDS)-0833, 2021). A site's number counts its element's sites in the structure's order.", "The gradients are those of the magnetic state, whose order, uneven filling of the orbitals or slight distortion can give a site a gradient or an asymmetry that the structure's symmetry forbids. Where it makes a site's atoms differ, the largest is given. An NQR line leaves out the hyperfine field of that order, which would split it."], "caution": "Some of these results are doubtful; see the notes after them.", "structure": {"cell": {"a": 4.354, "b": 5.026, "c": 20.439}, "sites": [["Ba", "2a", 0, 0, 0], ["Ba", "2a", 0, 0, 0.3603], ["Ba", "2b", 0, 0.5, 0.6768], ["Ga", "2a", 0, 0, 0.5511], ["Ga", "2a", 0, 0, 0.8061], ["Ga", "2b", 0, 0.5, 0.2403], ["Si", "2b", 0, 0.5, 0.1185]], "relaxed_in": "r²SCAN", "starting_structure": "a calculated one from the Alexandria database"}, "values": {"sites": {"Ba1": {"Vzz_1e21_V_per_m2": 1.86, "asymmetry": 0.14, "isotope": "137Ba", "quadrupole_coupling_size_MHz": 10.6, "highest_NQR_line_MHz": 5.33}, "Ba2": {"Vzz_1e21_V_per_m2": 5.54, "asymmetry": 0.6, "isotope": "137Ba", "quadrupole_coupling_size_MHz": 31.6, "highest_NQR_line_MHz": 16.7}, "Ba3": {"Vzz_1e21_V_per_m2": -4.71, "asymmetry": 0.13, "isotope": "137Ba", "quadrupole_coupling_size_MHz": 26.9, "highest_NQR_line_MHz": 13.5}, "Ga1": {"Vzz_1e21_V_per_m2": -1.72, "asymmetry": 0.59, "Vzz_axis": "along c", "isotope": "69Ga", "quadrupole_coupling_size_MHz": 7.09, "highest_NQR_line_MHz": 3.74}, "Ga2": {"Vzz_1e21_V_per_m2": 4.53, "asymmetry": 0.07, "Vzz_axis": "along b", "isotope": "69Ga", "quadrupole_coupling_size_MHz": 18.7, "highest_NQR_line_MHz": 9.37}, "Ga3": {"Vzz_1e21_V_per_m2": 5.43, "asymmetry": 0.43, "Vzz_axis": "along b", "isotope": "69Ga", "quadrupole_coupling_size_MHz": 22.5, "highest_NQR_line_MHz": 11.6}, "Si": {"Vzz_1e21_V_per_m2": -1.23, "asymmetry": 0.49}}}, "ground_state": {"method": "r²SCAN", "program": "dft", "energy_above_hull_meV_per_atom": 28, "magnetic_order": "ferromagnetic", "kind_of_order_is_decided_in_this_method": false}, "notes_on_the_results": {"notes": ["By Löwdin's projections, Ga1's p orbital along the axis of Vzz holds 0.84 electrons, and the two across it 0.73 each on average; Ga2's p orbital along the axis of Vzz holds 0.72 electrons, and the two across it 0.80 each on average; Ga3's p orbital along the axis of Vzz holds 0.74 electrons, and the two across it 0.75 each on average. These counts move charge from anions to cations, so they compare only between sites with like neighbours, and to about 0.03 electron. In our tests an imbalance of under 0.2 electron followed the gradient poorly.", "At Ba1, Ba2, Ba3 and Si, a coarser mesh of k-points may change the gradient by up to a quarter, or by 0.04 × 10²¹ V/m² where it is small.", "The remaining notes are on the crystal's structure and ground state.", "The magnetic order is undecided, since no order with opposed spins was tried. DFT often gives a metal weak moments that the real one lacks, so this one's may not be real."]}, "run_times": {"this_property": ["r²SCAN single point with electric field gradients, 2 runs (7 atoms, spin-polarised): 91 s (1,125 k-points) and 3.4 min (1,920 k-points) on 16 vCPUs (AMD EPYC).", "r²SCAN single point (7 atoms, 432 k-points, spin-polarised): 54 s on 16 vCPUs (AMD EPYC).", "Together these used 93 vCPU-minutes."]}}